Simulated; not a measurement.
{"formula": "YZr3F15", "space_group": "C2/c", "property": "electric field gradients and quadrupole couplings", "method": {"name": "r²SCAN", "program": "dft", "known_error": "In our tests on 74 crystals, 83 quadrupole couplings of various elements lay typically 10% from the measured ones, and within 25% four times in five, though small ones can be far off."}, "notes": ["The gradients are for atoms at rest. Vzz is the tensor's principal value of largest size. A coupling is the size of eQVzz/h, for the isotope's tabulated quadrupole moment Q (Stone, IAEA, INDC(NDS)-0833, 2021). A site's number counts its element's sites in the structure's order.", "The remaining notes are on the crystal's structure and ground state.", "The gap of a halide in r²SCAN is typically 25 to 35% too narrow, by our tests."], "structure": {"cell": {"a": 10.419, "b": 12.389, "c": 8.096, "beta": 106.06}, "sites": [["Y", "4e", 0, 0.1779, 0.25], ["Zr", "4e", 0, 0.7535, 0.25], ["Zr", "8f", 0.2121, 0.4661, 0.3262], ["F", "4e", 0, 0.4678, 0.25], ["F", "8f", 0.0263, 0.2545, 0.003], ["F", "8f", 0.1263, 0.0631, 0.1481], ["F", "8f", 0.1414, 0.3639, 0.7794], ["F", "8f", 0.1418, 0.1317, 0.7797], ["F", "8f", 0.1493, 0.1022, 0.4707], ["F", "8f", 0.1535, 0.3091, 0.3177], ["F", "8f", 0.1648, 0.4843, 0.0543]], "relaxed_in": "r²SCAN", "starting_structure": "a calculated one from the Alexandria database"}, "values": {"sites": {"Y": {"Vzz_1e21_V_per_m2": -2.89, "asymmetry": 0.41}, "Zr1": {"Vzz_1e21_V_per_m2": -4.15, "asymmetry": 0.33, "Vzz_axis": "towards a neighbouring F", "isotope": "91Zr", "quadrupole_coupling_size_MHz": 17.6, "highest_NQR_line_MHz": 5.18}, "Zr2": {"Vzz_1e21_V_per_m2": 8.67, "asymmetry": 0.47, "Vzz_axis": "at 72° to its shortest bond (to F)", "isotope": "91Zr", "quadrupole_coupling_size_MHz": 36.9, "highest_NQR_line_MHz": 10.6}, "F1": {"Vzz_1e21_V_per_m2": 11.0, "asymmetry": 0.24}, "F2": {"Vzz_1e21_V_per_m2": 4.81, "asymmetry": 0.02}, "F3": {"Vzz_1e21_V_per_m2": 7.36, "asymmetry": 0.34}, "F4": {"Vzz_1e21_V_per_m2": 7.7, "asymmetry": 0.05}, "F5": {"Vzz_1e21_V_per_m2": 7.32, "asymmetry": 0.04}, "F6": {"Vzz_1e21_V_per_m2": 9.13, "asymmetry": 0.09}, "F7": {"Vzz_1e21_V_per_m2": 7.54, "asymmetry": 0.27}, "F8": {"Vzz_1e21_V_per_m2": 9.77, "asymmetry": 0.09}}}, "ground_state": {"method": "r²SCAN", "program": "dft", "energy_above_hull_meV_per_atom": 1, "magnetic_order": "none"}, "run_times": {"this_property": ["r²SCAN single point with electric field gradients (38 atoms, 84 k-points): 30 s on 16 vCPUs (Intel Xeon)."]}}